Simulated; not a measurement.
{"formula": "InGe2SbTe5", "space_group": "P3m1", "property": "orbital make-up of the electronic states", "method": {"name": "r²SCAN+rVV10, with Löwdin's projections of the states", "program": "our DFT code", "known_error": "In our tests on 61 crystals, our DFT code and VASP agreed within 0.05 eV on a centre and 1 point on a share nine times in ten, but another choice of orbitals often changes a share by 10 to 60% of itself, and typically moves a centre by 0.1 eV, or by 0.3 for an early metal's d and 0.7 for a metal's p."}, "notes": ["Our DFT code projects the states on free atoms' orbitals, made orthogonal by Löwdin's method, and our own script averages over energy, so counts and shares are approximate.", "A shell's centre is the mean energy of the middle 80% of its filled states, over all its element's atoms, and its marks are the means around their 10% and 90% points. Its count includes its share of the bonds, so a formally empty shell has one too.", "Energies are from the Fermi level, and states are counted down to −17 eV. A shell may have gaps between its marks, so its centre is a mean and needn't be a level. Weight in a distant band can pull a mark far out, and the centre too.", "Densities of states are of both spins, and are converged to about 5%, except beside narrow peaks and in dips. Those at the Fermi level are averaged over about 0.1 eV, so beside a steep edge they take in its tail.", "The rest of the states lies in shells that aren't named, such as most elements' outer s, or in no orbital, as between the atoms.", "These states are calculated without spin–orbit coupling, which would split In 5p, Sb 5p and Te 5p."], "values": {"filled_shells": {"In 5s": {"electrons_per_atom": 1.2, "centre_eV": -6.01, "lower_mark_eV": -10.7, "upper_mark_eV": -2.2}, "In 5p": {"electrons_per_atom": 1.8, "centre_eV": null, "lower_mark_eV": null, "upper_mark_eV": -1.7}, "Ge 4s": {"electrons_per_atom": 1.8, "centre_eV": -7.64, "lower_mark_eV": -11.6, "upper_mark_eV": -1.5}, "Ge 4p": {"electrons_per_atom": 2.3, "centre_eV": null, "lower_mark_eV": null, "upper_mark_eV": -1.4}, "Sb 5s": {"electrons_per_atom": 1.9, "centre_eV": -9.41, "lower_mark_eV": -13.0, "upper_mark_eV": -2.5}, "Sb 5p": {"electrons_per_atom": 2.8, "centre_eV": null, "lower_mark_eV": null, "upper_mark_eV": -1.9}, "Te 5s": {"electrons_per_atom": 1.8, "centre_eV": -11.51, "lower_mark_eV": -12.9, "upper_mark_eV": -6.8}, "Te 5p": {"electrons_per_atom": 4.2, "centre_eV": -3.1, "lower_mark_eV": -6.6, "upper_mark_eV": -1.1}}, "states_at_the_fermi_level_per_eV_per_atom": 0.33, "mean_states_per_eV_per_atom_in_ranges_from_the_fermi_level": {"−1.5 to 0 eV": 0.37, "−0.3 to 0 eV": 0.16, "0 to 0.3 eV": 0.43, "0 to 1.5 eV": 0.39}, "shares_at_the_fermi_level_percent": {"Te 5p": 51, "In 5s": 16, "Sb 5p": 11, "Ge 4s": 6, "Ge 4p": 6, "In 5p": 4, "Te 5s": 2, "Sb 5s": 1, "the rest": 4}, "states_at_the_fermi_level_per_eV_per_atom_of_its_element": {"In 5s": 0.47, "In 5p": 0.12, "Ge 4s": 0.085, "Ge 4p": 0.085, "Sb 5s": 0.033, "Sb 5p": 0.33, "Te 5s": 0.01, "Te 5p": 0.3}}, "structure": {"cell": {"a": 4.204, "c": 17.484}, "sites": [["In", "1a", 0, 0, 0], ["Ge", "1b", "1/3", "2/3", 0.217], ["Ge", "1b", "1/3", "2/3", 0.5499], ["Sb", "1c", "2/3", "1/3", 0.774], ["Te", "1a", 0, 0, 0.2978], ["Te", "1a", 0, 0, 0.6736], ["Te", "1b", "1/3", "2/3", 0.8893], ["Te", "1c", "2/3", "1/3", 0.09], ["Te", "1c", "2/3", "1/3", 0.4694]], "relaxed_in": "r²SCAN+rVV10", "starting_structure": "a calculated one from the Materials Project"}, "ground_state": {"method": "r²SCAN+rVV10", "program": "our DFT code", "energy_above_hull_meV_per_atom": 48, "magnetic_order": "none"}, "notes_on_the_results": {"notes": ["Part of In 5p lies far down, among the s bands, which pull its lower mark down to −12.1 eV, and can pull its centre too, which comes out at −5.36 eV, so neither is given as a value.", "Part of Ge 4p lies far down, among the s bands, which pull its lower mark down to −10.4 eV, and can pull its centre too, which comes out at −3.78 eV, so neither is given as a value.", "Part of Sb 5p lies far down, among the s bands, which pull its lower mark down to −9.6 eV, and can pull its centre too, which comes out at −4.30 eV, so neither is given as a value.", "Within 1.5 eV of the Fermi level the density of states, per eV and atom and averaged over about 0.1 eV, is highest (0.89) at +1.45 eV. Within 1.5 eV of the Fermi level it is lowest (0.080) at +0.70 eV."]}, "run_times": {"this_property": ["Our DFT code, r²SCAN+rVV10 single point with density of states (9 atoms, 300 k-points, 1,296-point k-mesh for the density of states): 41 s on 16 vCPUs (AMD EPYC)."]}}